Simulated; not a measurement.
{"formula": "SrMgPtGa2", "space_group": "Imm2", "property": "plasma frequency and Fermi velocity", "method": {"name": "r²SCAN", "program": "The DFT code and BoltzTraP2 26.3.1", "known_error": "In our tests on 28 metals, its plasma frequencies missed the measured ones by 13% in the median and were mostly too high, most of all in the magnets Fe and FeSn, at 1.7 and 2.6 times the measured."}, "notes": ["BoltzTraP2 interpolated the bands from 787 irreducible k-points. The sums over the Fermi surface are at 300 K, without spin–orbit coupling. The plasma frequency is Drude's, unscreened. All electrons are taken to have one mean free path λ, which isn't calculated. Correlations that make electrons heavier are left out."], "values": {"plasma_frequency_eV": 5.06, "rms_fermi_velocity_1e5_m_per_s": 6.17, "resistivity_times_mean_free_path_1e-16_ohm_m2": 13.2, "lowest_plasma_frequency_eV": 4.49, "highest_plasma_frequency_eV": 5.6, "resistivity_times_mean_free_path_along_best_axis_1e-16_ohm_m2": 12.4, "resistivity_times_mean_free_path_along_worst_axis_1e-16_ohm_m2": 14.5}, "structure": {"cell": {"a": 4.378, "b": 4.397, "c": 11.096}, "sites": [["Sr", "2a", 0, 0, 0], ["Mg", "2b", 0, 0.5, 0.246], ["Pt", "2a", 0, 0, 0.6173], ["Ga", "2a", 0, 0, 0.3932], ["Ga", "2b", 0, 0.5, 0.7449]], "relaxed_in": "r²SCAN", "starting_structure": "a calculated one from the Alexandria database"}, "ground_state": {"method": "r²SCAN", "program": "dft", "energy_above_hull_meV_per_atom": 53, "magnetic_order": "none"}, "notes_on_the_results": {"notes": ["The plasma frequency is 5.60 eV along c, 5.04 along b and 4.49 along a, with a root mean square of 5.06. On their own k-mesh, these sums have 0.55 states per eV and atom at the Fermi level.", "The resistivity times λ is 12.4 × 10⁻¹⁶ Ω m² along c, 12.9 along b and 14.5 along a, with a harmonic mean of 13.2."]}, "run_times": {"this_property": ["r²SCAN single point with band energies, 4 runs (5 atoms, 400 k-points): from 21 s (bands at 152 k-points) to 36 s (bands at 320 k-points) on 4 vCPUs (AMD EPYC), summing to 2.1 min.", "r²SCAN single point with band energies (5 atoms, 400 k-points, bands at 787 k-points): 14 s on 16 vCPUs (AMD EPYC).", "BoltzTraP2, band interpolation and Boltzmann transport, 3 runs (5 atoms, 4 bands): from 10 s (152 irreducible k-points) to 13 s (787 irreducible k-points) on 4 vCPUs (AMD EPYC), summing to 34 s.", "Together these used 14 vCPU-minutes."]}}